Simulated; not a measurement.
{"property": "adsorption energy", "adsorbate": "SbCl3", "adsorbate_name": "antimony trichloride", "adsorbate_formula": "Cl3Sb", "surface": "α-cristobalite SiO₂(101) with 4.9 single silanols per nm²", "series": ["Adsorption of compounds of Sb on α-cristobalite SiO₂(101) with 4.9 single silanols per nm², changing the ligands", "Adsorption of the compounds MCl3 on α-cristobalite SiO₂(101) with 4.9 single silanols per nm², changing the central atom M", "Adsorption of SbCl3 on the metals, nitrides and oxides that meet in selective deposition, changing the surface"], "definition": "The energy of the slab with one adsorbate, less those of the relaxed clean slab and the free adsorbate, so that a negative one means binding. It has no zero-point, thermal or spin–orbit term.", "method": "Plane-wave PAW DFT, with a dipole correction and Gaussian smearing of 0.01 eV, extrapolated to none. r²SCAN+rVV10 relaxed the slabs at a cutoff of 570 eV with the Γ point. rev-vdW-DF2, RPBE-D3, HSE06-D3 and ωB97M-V are self-consistent single points on those structures, at 510 eV (570 for ωB97M-V). D3 is the dftd3 library's, with zero damping for RPBE and Becke–Johnson damping for HSE06. The free adsorbate is in a box, at Γ. The DFT code's cutoffs are the middle of a smooth edge, and its single points have its search for lower electronic states. The slab's runs have no spin, and that with the adsorbate was tested for a magnetic state.", "slab": "The slab was cut from the bulk crystal, with two sheets of tetrahedra. Its lowest layers are held at the bulk's places, and their cut bonds are capped with H. Its top was annealed with the learned potential PET-MAD-S 1.6, and r²SCAN+rVV10 then chose among several forms. Its cell has 64 O, 32 Si and 16 H, and one adsorbate on one side, which is 0.61 per nm².", "search": "The learned potential PET-MAD with D3 and another learned potential proposed poses from 208 starts and 48 further moves. DFT took a few steps in 10 trials, and went on to relax 4. The search was for the whole molecule, and didn't look for its reactions, whose products may lie much lower. Starts were put in contact, so a barrier may lie between the gas and a structure here.", "known_errors": "Against 14 measured energies of small molecules on hydroxylated silica, r²SCAN+rVV10 failed our check. It missed them by 0.51 eV on average (95% of their mean), mostly binding too strongly, and changes between like cases by 0.30 eV (326%). The other methods' errors in the energies were 83% in rev-vdW-DF2, 78% in RPBE-D3, 101% in HSE06-D3 and 93% in ωB97M-V. All but one of those cases set a powder against the best site of a small patch of glass, which has deep hollows and strained Si. They leave out additions across a Si–O bond, by a rule made after the first results. On quartz, the one crystal, r²SCAN+rVV10's error was 5%. None of those adsorbates had Cl or Sb. In 76 adsorptions of molecules on silicon and, less often, its oxide and nitride, mostly weak ones, the mean differences from our values corrected to CCSD(T) were 8% (0.05 eV) for r²SCAN+rVV10, 10% for rev-vdW-DF2, 12% for ωB97M-V, 15% for RPBE-D3 and 17% for HSE06-D3. In 70 random cases, two searches that were at least as thorough as this one differed by over 0.05 eV in five (by up to 1.2 eV, or about 50%), and in a sixth only one of them found a minimum with the molecule whole. So a lower structure is missed in a few per cent or more. In 25 cases, 1.3 to 2 times the area moved the energy by 0.02 eV on average (1%), and 0.19 at most. In 27 cases on nine crystalline faces, a slab half as thick again moved it by 0.01 eV on average (1%) and 0.08 at most, but on rutile TiO₂(110) the thickness moved it by up to 0.3 eV (12%).", "adsorption_energy_eV": {"r²SCAN+rVV10": -0.68, "rev-vdW-DF2": -0.6, "RPBE-D3": -0.51, "HSE06-D3": -0.81, "ωB97M-V": -0.69}, "agreement": "The 5 functionals agree on the sign. They span 0.30 eV, or 44% of r²SCAN+rVV10's value.", "log10_of_the_desorption_rate_per_s": {"about": "Only an estimate, which takes the binding energy for the barrier. Its prefactor of 1e16 per second is assumed, and could be off by two or three powers of ten. Each 0.1 eV of error in the energy is about another, and r²SCAN+rVV10 mostly binds too strongly, so the true rate is probably higher, and may lie outside the range. A reaction may come first.", "150 °C": {"r²SCAN+rVV10": 8, "range_over_the_functionals": [6, 10]}, "300 °C": {"r²SCAN+rVV10": 10, "range_over_the_functionals": [9, 12]}}, "in_r²SCAN+rVV10": {"geometry": {"about": "A bond here is a distance within 0.4 Å of the sum of two covalent radii, or 0.3 Å with H, and a partial one within about 0.7 Å.", "binding": "Its Sb is near enough to the surface's O for a long or partial bond. It accepts 1 hydrogen bond.", "bonds_to_the_surface": {"adsorbate Sb (which had bonds to 3 Cl) to surface O (which had bonds to 1 H and 1 Si)": {"ang": [2.69], "bond_index_ICOBI": [0.11]}}, "hydrogen_bonds_ang": [{"surface O–H···Cl": 2.28}], "height_of_its_lowest_Sb_over_the_outermost_O_ang": 1.16, "its_most_changed_bonds_free_and_adsorbed_ang": {"Sb–Cl": [[2.343, 2.425], [2.341, 2.362], [2.342, 2.361]]}, "angles_free_and_adsorbed_deg": {"at its bonded Sb": [[97.4, 97.4, 97.6], [95.0, 96.9, 97.0]]}, "largest_move_in_the_slab_but_for_H_ang": {"O": 0.25}, "shortest_distance_to_its_periodic_images_ang": 9.35}, "parts_of_the_energy_eV": {"straining_the_slab": 0.21, "straining_the_adsorbate": 0.06, "joining_the_two_in_those_shapes": -0.95}, "rVV10's_term_within_the_whole_eV": -0.28, "bader_charges_e": {"net_on_the_adsorbate's_atoms": 0.0, "at_its_closest_bonds_before_and_after": {"adsorbate Sb (which had bonds to 3 Cl)": [1.61, 1.7], "surface O (which had bonds to 1 H and 1 Si)": [-1.46, -1.47]}}, "dipole_of_the_free_adsorbate_debye": 2.52, "shift_of_the_vacuum_level_on_adsorption_eV": 0.46, "vibrations": {"about": "Harmonic and unscaled. The slab is fixed. Modes against the surface are rough, and those under 100 cm⁻¹ aren't listed.", "free_per_cm": [377, 354, 352, 148, 119, 119], "adsorbed_per_cm": [357, 337, 306, 149, 127, 112], "change_of_zero_point_energy_on_adsorption_eV": 0.01}, "other_relaxed_structures": [{"binding": "No atom of it is within bonding distance of the surface. It accepts 1 hydrogen bond.", "energy_from_the_same_zero_eV": -0.63}], "structure": {"about": "In Å, from the slab's nearest atom, with z along the outward normal.", "cell_ang": [[12.857, 0.0, 0.0], [-2.052, 12.692, 0.0], [0.0, 0.0, 29.0]], "adsorbate": ["Sb 2.29 -1.85 0.74", "Cl 0.57 -0.78 2.07", "Cl 1.83 -4.03 1.52", "Cl 4.09 -1.40 2.19"], "nearest_atoms_of_the_slab": ["H 0.00 0.00 0.00", "O 4.20 -3.02 -0.74", "H 4.49 0.55 0.24", "O 3.75 0.63 -0.37", "O 0.18 0.41 -0.86", "H 5.12 -2.94 -0.45", "O 0.94 -1.74 -2.30", "O 2.33 -3.89 -2.42", "Si 3.90 -3.58 -2.25", "O -0.20 -4.09 -1.78"]}}, "orbital_levels_from_the_vacuum_eV": {"about": "A thin slab's edges differ from a thick crystal's, and may be those of either face. An empty level within 1.2 eV of the vacuum is left out.", "r²SCAN+rVV10": {"clean_slab_over_the_whole_zone": {"highest_filled": -8.31, "lowest_empty": -1.59}, "free_adsorbate": {"highest_filled": -7.75, "lowest_empty": -2.57}, "with_the_adsorbate_on_the_mesh": {"highest_filled": -7.55, "lowest_empty": -2.6, "shares_of_those_on_the_adsorbate": [0.87, 0.83]}}, "HSE06": {"clean_slab_over_the_whole_zone": {"highest_filled": -9.17, "lowest_empty": -1.4}, "free_adsorbate": {"highest_filled": -8.22, "lowest_empty": -2.41}, "with_the_adsorbate_on_the_mesh": {"highest_filled": -8.01, "lowest_empty": -2.34, "shares_of_those_on_the_adsorbate": [0.88, 0.83]}}}, "runs_below": "They are those on the slab with its adsorbate, and any that ran out of memory. The references' had like inputs, and are left out with their warnings. The first steps were stopped after six on purpose, which the DFT code can call a failure.", "run_times": ["relaxations with a learned potential, and not DFT (116 atoms): 26 s on one shared H100.", "search for poses with the learned potential PET-MAD-S 1.6.0 and D3 (116 atoms): 1,244 s on 16 vCPUs (AMD EPYC).", "r²SCAN+rVV10 first steps from several poses in the DFT code, 3 runs (116 atoms): 162 to 360 s each on 8 vCPUs (AMD EPYC).", "r²SCAN+rVV10 relaxation, 4 runs (116 atoms): 123 to 245 s each on 8 vCPUs (AMD EPYC).", "r²SCAN+rVV10 forces at displaced structures, for vibrations, in the DFT code (116 atoms): 973 s on 8 vCPUs (AMD EPYC).", "r²SCAN+rVV10 single point, 2 runs (116 atoms): 164 to 257 s each on 8 vCPUs (AMD EPYC).", "rev-vdW-DF2 and RPBE single points (116 atoms): 45 s on 8 vCPUs (AMD EPYC).", "HSE06 single point (116 atoms): 18 s on one H200.", "ωB97M-V single point (116 atoms): 25 s on one H200."]}